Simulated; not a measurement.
{"formula": "SrPtZnGe2", "space_group": "I-4m2", "property": "relaxed structure and formation energy", "method": {"name": "r²SCAN", "program": "our DFT code", "known_error": "On alloys and other crystals with few anions or none in our tests, it missed measured formation enthalpies by 0.05 eV per atom and volumes by 1.5% on average. Its competing phases and elements may have used any of our builds. Put on one zero, their energies agreed within 0.13 meV per atom in nine of ten, but about one magnetic run in fifty ended in another state."}, "notes": ["A learned potential took the relaxation's first steps, and DFT finished it. No distortion of lower symmetry was looked for, except any that an order of spins or orbitals brings, so the crystal may be unstable against one.", "The values with spin–orbit coupling rest on a further run, with no atom moved. All the others leave it out. In our tests on six compounds, our DFT code and VASP differed by 0.01 eV per atom on average in the coupling's effect on the formation energy.", "The hull is built from a list of measured and predicted phases of these elements, in the same method. Most of those were relaxed by a learned potential and then loosely by DFT, which in a few left the potential's cell as it was.", "In our tests the cohesive energies of 22 transition metals missed by 0.4 eV per atom on average, and a compound carries its elements' errors in proportion.", "The states at the Fermi level are averaged over about 0.1 eV.", "The formation energy is relative to fcc Sr (ferromagnetic in r²SCAN, unlike the real metal; the moments lower that metal by about 8 meV per Sr atom), fcc Pt, hcp Zn and diamond Ge.", "Our list of phases has no other structure of this formula, so none was compared."], "values": {"formation_energy_eV_per_atom": -0.626, "energy_above_hull_meV_per_atom": 41, "cohesive_energy_eV_per_atom": 3.97, "band_gap_eV": 0.0, "states_at_fermi_level_per_eV_per_atom": 0.33, "unenhanced_sommerfeld_coefficient_mJ_per_K2_per_mol_of_atoms": 0.78, "density_g_per_cm3": 8.31, "volume_Å3_per_atom": 19.71, "magnetic_order": "none", "formation_energy_with_spin_orbit_eV_per_atom": -0.612, "band_gap_with_spin_orbit_eV": 0.0, "states_at_fermi_level_with_spin_orbit_per_eV_per_atom": 0.34, "dimensions_of_bonding": 3, "is_polar": false, "nearest_neighbours_Å": {"Pt–Ge": 2.55, "Zn–Ge": 2.55, "Sr–Ge": 3.31}, "neighbours": {"Sr": "8 Ge at 3.31 Å, 4 Pt at 3.42 Å and 4 Zn at 3.42 Å", "Pt": "4 Ge at 2.55 Å, 4 Zn at 3.05 Å and 4 Sr at 3.42 Å", "Zn": "4 Ge at 2.55 Å, 4 Pt at 3.05 Å and 4 Sr at 3.42 Å", "Ge": "2 Pt at 2.55 Å, 2 Zn at 2.55 Å, 1 Ge at 2.59 Å and 4 Sr at 3.31 Å"}, "lowest_mixture_of_other_formulas": [{"formula": "Sr2PtGe3", "space_group": "Fmmm", "share_of_atoms": 0.4, "formation_energy_eV_per_atom": -0.827, "structure_is_from": "Alexandria"}, {"formula": "SrPtGe3", "space_group": "I4mm", "share_of_atoms": 0.333, "formation_energy_eV_per_atom": -0.657, "structure_is_from": "the Materials Project"}, {"formula": "PtZn3", "space_group": "I4/mmm", "share_of_atoms": 0.267, "formation_energy_eV_per_atom": -0.441, "structure_is_from": "the Materials Project"}], "energy_above_that_mixture_meV_per_atom": 41}, "structure": {"cell": {"a": 4.306, "c": 10.629}, "sites": [["Sr", "2a", 0, 0, 0], ["Pt", "2c", 0, 0.5, 0.25], ["Zn", "2d", 0, 0.5, 0.75], ["Ge", "4e", 0, 0, 0.3784]], "relaxed_in": "r²SCAN", "before_relaxation": {"source": "a calculated one from the Alexandria database", "space_group": "I-4m2", "cell": {"a": 4.34, "c": 10.763}, "sites": [["Sr", "2a", 0, 0, 0], ["Pt", "2c", 0, 0.5, 0.25], ["Zn", "2d", 0, 0.5, 0.75], ["Ge", "4e", 0, 0, 0.3787]]}}, "notes_on_the_results": {"notes": ["No lower state came from starting with parallel or opposed spins."]}, "run_times": {"relaxation_and_ground_state": ["The learned potential PET-MAD, first guess at the structure, which DFT may not use (5 atoms): 15 s on 4 vCPUs (AMD EPYC).", "Our DFT code, r²SCAN single point, 10 runs: from 6 s (5 atoms, 400 k-points, light settings) to 20 s (10 atoms, 196 k-points, spin-polarised, light settings) on 4 vCPUs, summing to 2.0 min.", "Our DFT code, r²SCAN single point (10 atoms, 256 k-points, spin-polarised, light settings): 10 s on 16 vCPUs (AMD EPYC).", "Our DFT code, r²SCAN relaxation, 2 runs (5 atoms, 4 steps): 11 s (400 k-points) and 22 s (864 k-points) on 4 vCPUs (AMD EPYC).", "Our DFT code, r²SCAN single point with band energies (5 atoms, 512 k-points, bands at 199 k-points): 18 s on 4 vCPUs (AMD EPYC).", "Our DFT code, r²SCAN single point with density of states (5 atoms, 243 k-points, 1,944-point k-mesh for the density of states): 14 s on 4 vCPUs (Intel Xeon).", "Our DFT code, r²SCAN+SOC single point with density of states (5 atoms, 243 k-points, 1,944-point k-mesh for the density of states): 21 s on 16 vCPUs (AMD EPYC).", "Together these used 22 vCPU-minutes."]}}